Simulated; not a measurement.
{"formula": "RbLiNp2S4", "space_group": "Cmcm", "property": "refractive index and optical absorption", "method": {"name": "r²SCAN by independent particles, moved to HSE06's gap, without excitons, local fields, phonons or spin–orbit coupling", "program": "dft", "known_error": "We have no test on magnets, and in our tests on 54 other crystals with direct gaps over 1.2 eV, it missed the refractive index measured below the gap by 3% on average."}, "notes": ["Spin–orbit coupling, which is left out, splits a partly filled f shell, and may change the gap and this spectrum markedly.", "The onsets share the error of HSE06's gap. We have no test on such magnets, and in our tests on four magnetic dioxides of actinides HSE06 missed the measured gap by 0.3 eV on average.", "Coordinates of k are in the reciprocal axes of the conventional cell.", "The remaining notes are on the crystal's structure and ground state.", "A partly filled 5f shell has several states in r²SCAN, and a calculation can end in one that is up to 0.1 eV per atom above the lowest, with another gap and another ranking of the magnetic orders.", "The ground state's moments on neptunium are the spins alone, without the orbital moments that spin–orbit coupling brings. The real moments on neptunium, and their order, may be quite different, or they may vanish.", "r²SCAN puts the filled 5f levels of neptunium too high and the empty ones too low, so the real gap may be much wider than r²SCAN's.", "r²SCAN can choose the wrong magnetic order, or give one to a crystal that really has none."], "caution": "Some of these results are doubtful; see the notes after them.", "values": {"refractive_index_at_long_wavelengths": 2.46, "electronic_permittivity": 6.07, "refractive_index_at_589_nm": 2.66, "refractive_index_at_589_nm_by_polarisation": {"along a": 2.74, "along b": 2.63, "along c": 2.61}, "birefringence_at_long_wavelengths": 0.264, "birefringence_at_589_nm": 0.126, "abbe_number": null, "onset_of_direct_absorption_at_1_per_μm_eV": 1.24, "onset_above_band_gap_eV": 0.09, "onset_of_direct_absorption_at_10_per_μm_eV": 2.21, "direct_absorption_at_589_nm_per_μm": 6.2, "efficiency_of_an_ideal_solar_cell_0.5_μm_thick_by_direct_absorption_percent": 29.4}, "structure": {"cell": {"a": 4.156, "b": 13.938, "c": 14.189}, "sites": [["Rb", "4c", 0, 0.1061, 0.25], ["Li", "4c", 0, 0.8323, 0.25], ["Np", "8f", 0, 0.3672, 0.059], ["S", "4a", 0, 0, 0], ["S", "4c", 0, 0.4195, 0.25], ["S", "8f", 0, 0.2588, 0.6076]], "relaxed_in": "r²SCAN", "starting_structure": "a calculated one from the Alexandria database"}, "ground_state": {"method": "r²SCAN", "program": "dft", "energy_above_hull_meV_per_atom": 0, "magnetic_order": "antiferromagnetic", "kind_of_order_is_decided_in_this_method": false}, "notes_on_the_results": {"notes": ["Every transition is moved up by 0.78 eV, which makes the least direct gap 1.24 eV, as in HSE06. The band gap in HSE06 is 1.14 eV, and without phonons nothing is absorbed between the two.", "The transition across r²SCAN's least direct gap, at the zone-boundary point k = (0, 1, 0), is weak: its Kane energy 2|p|²/m is 0.16 eV, as a mean over polarisations (0.00 along a, 0.47 along b and 0.02 along c). The first transition at that point whose mean Kane energy is 1 eV or more lies 2.85 eV higher.", "Some polarisation reaches 1 per μm at 1.24 eV, and at 1.92 eV all of them do, a spread of 0.68 eV. By axis, it is first reached at 1.74 eV along a, 1.24 eV along b and 1.92 eV along c.", "Up to 8 eV, the mean ε₂, smoothed by 0.1 eV, has peaks of 1.5 at 1.4 eV, 3.2 at 2.3 eV and 5.5 at 5.3 eV.", "Light of 589 nm lies above the direct gap, so the index there is the real part of a complex one, which we haven't tested and which can change fast with the wavelength. The mean index doesn't rise from 656 nm to 486, where it is 2.60 and 2.32, so it has no Abbe number.", "Sunlight (AM1.5G) offers 42.7 mA/cm² above the band gap of 1.14 eV, of which a film 500 nm thick on a mirror, with no reflection at its front, absorbs 37.6 by direct transitions. With only the radiative loss of a perfect absorber with that gap, a film's efficiency would be 29.4%. That is as uncertain as the absorption near the edge.", "The shift exceeds the gap that it corrects, so the strength of the absorption near the edge is uncertain. Where that absorption is strong, the index is uncertain too, even at long wavelengths. In a magnet one shift for all transitions is crude, and those within an ion's own shell, which colour many such crystals, are missing. With Np, spin–orbit coupling could lower the edge by anything from almost nothing to about 1.2 eV, and no value from this spectrum is corrected for that. If p, d or f levels of Np form a band edge, spin–orbit coupling mixes them, which can brighten a weak or forbidden transition, though not one that parity forbids, and can shrink the spread between polarisations. r²SCAN misplaces the f levels of Np, so the transitions from or to them are unreliable.", "The remaining notes are on the crystal's structure and ground state.", "Its orders lie further apart than couplings of spins could put them, mostly by their fillings of the 5f orbitals, so the order is in doubt."]}, "run_times": {"this_property": ["HSE06 single point with band energies, 2 runs (16 atoms, 24 k-points, bands at 3 k-points, spin-polarised): 9.5 to 14 min each on 16 vCPUs.", "PBEsol+U single point, 2 runs (16 atoms, 12 k-points, spin-polarised): 20 s to 2.3 min each on 4 vCPUs (Intel Xeon).", "PBEsol+U search for the lowest filling of the orbitals (16 atoms, 12 k-points, spin-polarised, light settings): 3.6 min on 4 vCPUs (Intel Xeon).", "r²SCAN single point with independent-particle optics, 2 runs (16 atoms, 96 k-points, spin-polarised): 48 s (1 k-point for the optics, 69 empty bands) and 19 min (123 empty bands, k·p interpolation between the k-points) on 16 vCPUs.", "Together these used 12 vCPU-hours."]}}